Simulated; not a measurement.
{"formula": "Gd3NbO7", "space_group": "C222_1", "property": "Raman spectrum", "method": {"name": "harmonic modes at Γ, from force constants by displacements in r²SCAN, and Born charges and Raman tensors by perturbation theory in PBEsol, with Placzek's formula for a powder's areas at 532 nm and 300 K, off resonance", "program": "The DFT code, with our own scripts for the modes, their symmetries and their areas", "known_error": "In our tests on 11 magnets with a gap, ten of them with a U, half of 62 measured Raman lines were met within 1.2%, and nine in ten within 3.8%."}, "notes": ["Strongest means of largest area. Widths aren't calculated, and a narrow line may stand taller.", "At third order the DFT code takes a magnet only in a GGA without a U, whose gap is usually far too narrow, and the response may then be several times too large. So the lines' areas, the permittivity and any longitudinal frequency are unsettled, and nothing that rests on them counts as a value.", "Only a few kinds of bond are examined in naming a mode's motion, so it may also stretch others.", "Polar modes are given at their transverse frequencies, with only the Raman area that is scattered within about 15 cm⁻¹ of those. Their longitudinal and oblique waves scatter at other frequencies, and are left out of the lines, the total and the shares.", "Scattering by magnons is left out.", "The remaining notes are on the crystal's structure and ground state.", "In a wide-gap oxide of Ti, V, Nb, Ta, Mo or W, the gap in r²SCAN is typically 0 to 15% below the measured edge of absorption, by our tests.", "r²SCAN can choose the wrong magnetic order, or give one to a crystal that really has none."], "caution": "Some of these results are doubtful; see the notes after them.", "structure": {"cell": {"a": 7.6, "b": 10.618, "c": 7.522}, "sites": [["Gd", "4a", 0.0347, 0, 0], ["Gd", "8c", 0.2325, 0.2685, 0.7593], ["Nb", "4a", 0.5023, 0, 0], ["O", "4b", 0, 0.1288, 0.25], ["O", "4b", 0, 0.5654, 0.25], ["O", "4b", 0, 0.8612, 0.25], ["O", "8c", 0.1763, 0.373, 0.0439], ["O", "8c", 0.2041, 0.3778, 0.4772]], "relaxed_in": "r²SCAN", "starting_structure": "a calculated one from the Materials Project"}, "values": {"lines_allowed_by_symmetry": 63, "strongest_line_cm-1": null, "strongest_line_percent_of_area": null, "strongest_line_efficiency_1e-9_per_cm_per_sr": null, "total_efficiency_1e-9_per_cm_per_sr": null, "lines": [{"frequency_cm-1": 71, "symmetry": "B1", "area_percent_of_strongest": null, "kinetic_energy_and_motion": "Gd 72%, O 19%"}, {"frequency_cm-1": 78, "symmetry": "A", "area_percent_of_strongest": null, "kinetic_energy_and_motion": "Gd 91%"}, {"frequency_cm-1": 83, "symmetry": "B3", "area_percent_of_strongest": null, "kinetic_energy_and_motion": "Gd 92%"}, {"frequency_cm-1": 85, "symmetry": "B1", "area_percent_of_strongest": null, "kinetic_energy_and_motion": "Nb 60%, Gd 24%, O 16%"}, {"frequency_cm-1": 86, "symmetry": "B2", "area_percent_of_strongest": null, "kinetic_energy_and_motion": "Gd 74%, Nb 15%"}, {"frequency_cm-1": 95, "symmetry": "A", "area_percent_of_strongest": null, "kinetic_energy_and_motion": "Gd 90%"}, {"frequency_cm-1": 97, "symmetry": "B1", "area_percent_of_strongest": null, "kinetic_energy_and_motion": "Gd 89%"}, {"frequency_cm-1": 117, "symmetry": "B2", "area_percent_of_strongest": null, "kinetic_energy_and_motion": "O 55%, Gd 42%"}, {"frequency_cm-1": 118, "symmetry": "B3", "area_percent_of_strongest": null, "kinetic_energy_and_motion": "Gd 88%"}, {"frequency_cm-1": 122, "symmetry": "B1", "area_percent_of_strongest": null, "kinetic_energy_and_motion": "Gd 90%"}, {"frequency_cm-1": 127, "symmetry": "B1", "area_percent_of_strongest": null, "kinetic_energy_and_motion": "Gd 69%, O 24%"}, {"frequency_cm-1": 129, "symmetry": "A", "area_percent_of_strongest": null, "kinetic_energy_and_motion": "Gd 98%"}, {"frequency_cm-1": 138, "symmetry": "B1", "area_percent_of_strongest": null, "kinetic_energy_and_motion": "Gd 60%, O 38%"}, {"frequency_cm-1": 161, "symmetry": "B2", "area_percent_of_strongest": null, "kinetic_energy_and_motion": "Gd 89%"}, {"frequency_cm-1": 169, "symmetry": "B3", "area_percent_of_strongest": null, "kinetic_energy_and_motion": "Gd 76%"}, {"frequency_cm-1": 171, "symmetry": "A", "area_percent_of_strongest": null, "kinetic_energy_and_motion": "O 42%, Nb 36%, Gd 22%"}, {"frequency_cm-1": 174, "symmetry": "B2", "area_percent_of_strongest": null, "kinetic_energy_and_motion": "Gd 77%, O 23%"}, {"frequency_cm-1": 177, "symmetry": "B3", "area_percent_of_strongest": null, "kinetic_energy_and_motion": "Gd 50%, O 33%, Nb 16%"}, {"frequency_cm-1": 178, "symmetry": "A", "area_percent_of_strongest": null, "kinetic_energy_and_motion": "Gd 83%"}, {"frequency_cm-1": 189, "symmetry": "B1", "area_percent_of_strongest": null, "kinetic_energy_and_motion": "Nb 69%, O 29%"}, {"frequency_cm-1": 202, "symmetry": "B2", "area_percent_of_strongest": null, "kinetic_energy_and_motion": "O 42%, Gd 39%, Nb 19%"}, {"frequency_cm-1": 216, "symmetry": "B2", "area_percent_of_strongest": null, "kinetic_energy_and_motion": "Gd 73%, O 20%"}, {"frequency_cm-1": 225, "symmetry": "B1", "area_percent_of_strongest": null, "kinetic_energy_and_motion": "O 83%"}, {"frequency_cm-1": 239, "symmetry": "B1", "area_percent_of_strongest": null, "kinetic_energy_and_motion": "O 96%"}, {"frequency_cm-1": 249, "symmetry": "B2", "area_percent_of_strongest": null, "kinetic_energy_and_motion": "O 48%, Nb 40%"}, {"frequency_cm-1": 250, "symmetry": "B3", "area_percent_of_strongest": null, "kinetic_energy_and_motion": "O 91%"}, {"frequency_cm-1": 265, "symmetry": "A", "area_percent_of_strongest": null, "kinetic_energy_and_motion": "O 92%"}, {"frequency_cm-1": 271, "symmetry": "B1", "area_percent_of_strongest": null, "kinetic_energy_and_motion": "O 97%"}, {"frequency_cm-1": 279, "symmetry": "B2", "area_percent_of_strongest": null, "kinetic_energy_and_motion": "O 84%"}, {"frequency_cm-1": 284, "symmetry": "B2", "area_percent_of_strongest": null, "kinetic_energy_and_motion": "O 68%, Nb 28%"}, {"frequency_cm-1": 288, "symmetry": "B1", "area_percent_of_strongest": null, "kinetic_energy_and_motion": "O 92%"}, {"frequency_cm-1": 293, "symmetry": "A", "area_percent_of_strongest": null, "kinetic_energy_and_motion": "O 96%"}, {"frequency_cm-1": 295, "symmetry": "B3", "area_percent_of_strongest": null, "kinetic_energy_and_motion": "O 98%"}, {"frequency_cm-1": 311, "symmetry": "A", "area_percent_of_strongest": null, "kinetic_energy_and_motion": "O 86%"}, {"frequency_cm-1": 313, "symmetry": "B3", "area_percent_of_strongest": null, "kinetic_energy_and_motion": "O 89%"}, {"frequency_cm-1": 325, "symmetry": "A", "area_percent_of_strongest": null, "kinetic_energy_and_motion": "O 67%, Nb 30%"}, {"frequency_cm-1": 339, "symmetry": "B3", "area_percent_of_strongest": null, "kinetic_energy_and_motion": "O 70%, Nb 24%"}, {"frequency_cm-1": 345, "symmetry": "B1", "area_percent_of_strongest": null, "kinetic_energy_and_motion": "O 91%"}, {"frequency_cm-1": 351, "symmetry": "B3", "area_percent_of_strongest": null, "kinetic_energy_and_motion": "O 99%"}, {"frequency_cm-1": 363, "symmetry": "B2", "area_percent_of_strongest": null, "kinetic_energy_and_motion": "O 99%"}, {"frequency_cm-1": 377, "symmetry": "B3", "area_percent_of_strongest": null, "kinetic_energy_and_motion": "O 99%"}, {"frequency_cm-1": 382, "symmetry": "B1", "area_percent_of_strongest": null, "kinetic_energy_and_motion": "O 97%"}, {"frequency_cm-1": 384, "symmetry": "B2", "area_percent_of_strongest": null, "kinetic_energy_and_motion": "O 95%"}, {"frequency_cm-1": 398, "symmetry": "B2", "area_percent_of_strongest": null, "kinetic_energy_and_motion": "Nb 50%, O 47%; stretches Nb–O"}, {"frequency_cm-1": 408, "symmetry": "A", "area_percent_of_strongest": null, "kinetic_energy_and_motion": "O 97%"}, {"frequency_cm-1": 420, "symmetry": "B3", "area_percent_of_strongest": null, "kinetic_energy_and_motion": "O 87%"}, {"frequency_cm-1": 426, "symmetry": "A", "area_percent_of_strongest": null, "kinetic_energy_and_motion": "O 100%"}, {"frequency_cm-1": 429, "symmetry": "B1", "area_percent_of_strongest": null, "kinetic_energy_and_motion": "O 97%; stretches Nb–O"}, {"frequency_cm-1": 450, "symmetry": "B2", "area_percent_of_strongest": null, "kinetic_energy_and_motion": "O 95%"}, {"frequency_cm-1": 463, "symmetry": "B1", "area_percent_of_strongest": null, "kinetic_energy_and_motion": "O 99%"}, {"frequency_cm-1": 466, "symmetry": "B3", "area_percent_of_strongest": null, "kinetic_energy_and_motion": "O 98%"}, {"frequency_cm-1": 488, "symmetry": "B1", "area_percent_of_strongest": null, "kinetic_energy_and_motion": "O 95%"}, {"frequency_cm-1": 496, "symmetry": "B3", "area_percent_of_strongest": null, "kinetic_energy_and_motion": "O 97%"}, {"frequency_cm-1": 516, "symmetry": "A", "area_percent_of_strongest": null, "kinetic_energy_and_motion": "O 96%; stretches Nb–O"}, {"frequency_cm-1": 531, "symmetry": "A", "area_percent_of_strongest": null, "kinetic_energy_and_motion": "O 99%"}, {"frequency_cm-1": 548, "symmetry": "B2", "area_percent_of_strongest": null, "kinetic_energy_and_motion": "O 92%"}, {"frequency_cm-1": 579, "symmetry": "B3", "area_percent_of_strongest": null, "kinetic_energy_and_motion": "O 99%"}, {"frequency_cm-1": 613, "symmetry": "B1", "area_percent_of_strongest": null, "kinetic_energy_and_motion": "O 99%; stretches Nb–O"}, {"frequency_cm-1": 624, "symmetry": "B2", "area_percent_of_strongest": null, "kinetic_energy_and_motion": "O 94%; stretches Nb–O"}, {"frequency_cm-1": 629, "symmetry": "B3", "area_percent_of_strongest": null, "kinetic_energy_and_motion": "O 98%; stretches Nb–O"}, {"frequency_cm-1": 679, "symmetry": "B1", "area_percent_of_strongest": null, "kinetic_energy_and_motion": "O 98%; stretches Nb–O"}, {"frequency_cm-1": 758, "symmetry": "A", "area_percent_of_strongest": null, "kinetic_energy_and_motion": "O 99%; stretches Nb–O"}, {"frequency_cm-1": 840, "symmetry": "B3", "area_percent_of_strongest": null, "kinetic_energy_and_motion": "O 100%; stretches Nb–O"}], "optical_modes_by_where_symmetry_allows_them": {"Raman": "14A", "Raman and infrared": "18B1 + 15B2 + 16B3"}, "mean_electronic_permittivity_in_PBEsol": null}, "ground_state": {"method": "r²SCAN", "program": "dft", "energy_above_hull_meV_per_atom": 0, "magnetic_order": "antiferromagnetic", "kind_of_order_is_decided_in_this_method": false}, "notes_on_the_results": {"notes": ["By the unsettled areas, the line of largest area, at 758 cm⁻¹ and of symmetry A, has an efficiency of 402 × 10⁻⁹ per cm and steradian, and 24% of the area of all the transverse lines. Together, they have 1651 × 10⁻⁹ per cm and steradian.", "In the vibration at 758 cm⁻¹, with the largest move of an atom taken as 0.1 Å, the first-order changes of length include +0.01 to +0.10 Å for Nb–O (1.92 to 2.04 Å long, and changing most at 1.92) and −0.08 to 0.00 Å for Gd–O (2.24 to 2.50 Å long, and changing most at 2.32).", "For the three strongest lines by the unsettled areas, the sites with at least 15% of the kinetic energy are: O4 (69%) and O5 (30%) in the A line at 758 cm⁻¹; O4 (44%), O5 (34%) and O3 (17%) in the B3 line at 351 cm⁻¹; Gd1 (78%) in the A line at 95 cm⁻¹. An element's sites are numbered in the structure's order.", "With a least direct gap of only 2.96 eV in PBEsol, the Raman strengths are rough, and in our test a gap of 1.2 eV gave ZnO the wrong strongest line. They grow fast as a gap narrows, so any error in the gap shows in them, and a laser of 2.33 eV that is near the real gap, or above it, gives other strengths, by resonance.", "A separate calculation of its harmonic spectrum, by frozen waves, found no imaginary mode at its own wavevectors.", "The remaining notes are on the crystal's structure and ground state.", "The magnetic order is undecided, since the lowest states are too close to rank with confidence.", "The gap depends on the order: in r²SCAN and on the same k-points, another state, with a net moment of 7.0 μB per formula unit, has a gap that is 0.16 eV narrower."]}, "run_times": {"this_property": ["r²SCAN finite-difference Γ-point phonons with their ground state (22 atoms, 36 k-points, spin-polarised): 26 min on 16 vCPUs (AMD EPYC).", "PBEsol single point, 2 runs (22 atoms, 36 k-points, spin-polarised): 35 to 50 s each on 4 vCPUs (AMD EPYC).", "PBEsol single point (22 atoms, 128 k-points, spin-polarised): 32 s on 16 vCPUs (AMD EPYC).", "PBEsol DFPT Raman tensors and χ⁽²⁾ with their ground state (22 atoms, 48 k-points, 144-point k-mesh for the field's response in a reduced basis, spin-polarised): 64 min on 16 vCPUs (AMD EPYC).", "PBEsol DFPT permittivity and Born charges with their ground state (22 atoms, 36 k-points, 144-point k-mesh for the field's response in a reduced basis, spin-polarised): 3.9 min on 16 vCPUs (AMD EPYC).", "PBEsol single point with band energies, 2 runs (22 atoms, 128 k-points, spin-polarised): 31 s (bands at 10 k-points) and 57 s (bands at 74 k-points) on 16 vCPUs (AMD EPYC).", "Together these used 26 vCPU-hours."]}}